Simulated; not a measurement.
{"formula": "Ni3Al15Ge4", "space_group": "Im-3m", "property": "relaxed structure and formation energy", "method": {"name": "r²SCAN", "program": "dft", "known_error": "On alloys and other crystals with few anions or none in our tests, it missed measured formation enthalpies by 0.05 eV per atom and volumes by 1.5% on average. Its competing phases and elements may have used one too. Put on one zero, their energies agreed within 0.13 meV per atom in nine of ten, but about one magnetic run in fifty ended in another state."}, "notes": ["A learned potential took the relaxation's first steps, and DFT finished it. No distortion of lower symmetry was looked for, except any that an order of spins or orbitals brings, so the crystal may be unstable against one.", "The hull is built from a list of measured and predicted phases of these elements, in the same method. Most of those were relaxed by a learned potential and then loosely by DFT, which in a few left the potential's cell as it was.", "In our tests the cohesive energies of 22 transition metals missed by 0.4 eV per atom on average, and a compound carries its elements' errors in proportion.", "The states at the Fermi level are averaged over about 0.1 eV.", "A label such as Al1 counts that element's sites, in the structure's order.", "The formation energy is relative to ferromagnetic fcc Ni, fcc Al and diamond Ge."], "values": {"formation_energy_eV_per_atom": -0.21, "energy_above_hull_meV_per_atom": 15, "cohesive_energy_eV_per_atom": 4.0, "band_gap_eV": 0.0, "states_at_fermi_level_per_eV_per_atom": 0.22, "unenhanced_sommerfeld_coefficient_mJ_per_K2_per_mol_of_atoms": 0.51, "density_g_per_cm3": 3.94, "volume_Å3_per_atom": 16.7, "magnetic_order": "none", "dimensions_of_bonding": 3, "is_polar": false, "nearest_neighbours_Å": {"Ni–Al": 2.42, "Al–Ge": 2.56}, "neighbours": {"Ni": "8 Al at 2.42 Å [cube]", "Al1": "4 Ge at 2.67 Å and 8 Al (4 at 2.90 and 4 at 3.14 Å)", "Al2": "2 Ni at 2.42 Å, 1 Ge at 2.56 Å and 6 Al at 2.69 to 2.90 Å", "Ge": "6 Al (3 at 2.56 and 3 at 2.67 Å)"}, "shortest_distances_of_other_pairs_Å": {"Ge–Ge": 3.37}, "lowest_mixture_of_other_formulas": [{"formula": "NiAl3", "space_group": "Pnma", "share_of_atoms": 0.545, "formation_energy_eV_per_atom": -0.412, "structure_is_from": "the Materials Project"}, {"formula": "Al", "share_of_atoms": 0.273}, {"formula": "Ge", "share_of_atoms": 0.182}], "energy_above_that_mixture_meV_per_atom": 15}, "structure": {"cell": {"a": 11.369}, "sites": [["Ni", "12d", 0.25, 0, 0.5], ["Al", "12e", 0.1955, 0, 0], ["Al", "48k", 0.1232, 0.1232, 0.3818], ["Ge", "16f", 0.1645, 0.1645, 0.1645]], "relaxed_in": "r²SCAN", "before_relaxation": {"source": "a calculated one from the Materials Project", "space_group": "I-43m", "cell": {"a": 11.41}, "sites": [["Ni", "12d", 0.25, 0.5, 0], ["Al", "12e", 0.1915, 0, 0], ["Al", "24g", 0.1082, 0.1082, 0.3831], ["Al", "24g", 0.1382, 0.1382, 0.6165], ["Ge", "8c", 0.1684, 0.1684, 0.1684], ["Ge", "8c", 0.3363, 0.3363, 0.3363]]}}, "notes_on_the_results": {"notes": ["The crystal's relaxation began in space group I-43m with 44 atoms in the primitive cell, and ended within 0.03 Å of the higher symmetry of space group Im-3m.", "No other structure of this formula was found to lie lower.", "No moments survive from a start with parallel spins."]}, "run_times": {"relaxation_and_ground_state": ["The learned potential PET-OMat, first guess at the structure, which DFT may not use (44 atoms): 14 s on 4 vCPUs (AMD EPYC).", "r²SCAN single point, 3 runs (44 atoms): from 14 s (4×4×4 k-mesh, light settings) to 22 s (4×4×4 k-mesh, spin-polarised, light settings) on 16 vCPUs (AMD EPYC), summing to 53 s.", "r²SCAN relaxation, 3 runs (44 atoms): from 20 s (4×4×4 k-mesh, 3 steps) to 43 s (4×4×4 k-mesh, 7 steps) on 16 vCPUs (AMD EPYC), summing to 91 s.", "r²SCAN single point with band energies (44 atoms, 4×4×4 k-mesh, bands at 32 k-points): 29 s on 16 vCPUs (AMD EPYC).", "Together these used 47 vCPU-minutes."]}}